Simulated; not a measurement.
{"formula": "Ta3MoSeS7", "space_group": "R3m", "property": "electric field gradients and quadrupole couplings", "method": {"name": "r²SCAN+rVV10", "program": "dft", "known_error": "In our tests on 74 crystals, none a known magnet or with a U, 83 quadrupole couplings lay typically 10% from the measured ones, but small ones can be far off, and in four salts with nearly degenerate d orbitals Fe's Mössbauer splittings were mostly 1.6 to 3 times too large."}, "notes": ["The gradients are for atoms at rest. Vzz is the tensor's principal value of largest size. A coupling is the size of eQVzz/h, for the isotope's tabulated quadrupole moment Q (Stone, IAEA, INDC(NDS)-0833, 2021). A site's number counts its element's sites in the structure's order.", "Spin–orbit coupling is left out, which can move the gradients at and beside Ta. In our tests it moved some heavy elements' by next to nothing, and Bi's in Bi₂Se₃ by over half.", "The gradients are those of the magnetic state, whose order, uneven filling of the orbitals or slight distortion can give a site a gradient or an asymmetry that the structure's symmetry forbids. Where it makes a site's atoms differ, the largest is given. An NQR line leaves out the hyperfine field of that order, which would split it."], "caution": "The crystal's structure or ground state is in some doubt; see the notes after the results.", "values": {"sites": {"Ta1": {"Vzz_1e21_V_per_m2": -16.5, "asymmetry": 0.0, "isotope": "181Ta", "quadrupole_coupling_size_MHz": 1264, "highest_NQR_line_MHz": 271}, "Ta2": {"Vzz_1e21_V_per_m2": -16.5, "asymmetry": 0.0, "isotope": "181Ta", "quadrupole_coupling_size_MHz": 1263, "highest_NQR_line_MHz": 271}, "Ta3": {"Vzz_1e21_V_per_m2": -15.7, "asymmetry": 0.0, "isotope": "181Ta", "quadrupole_coupling_size_MHz": 1201, "highest_NQR_line_MHz": 257}, "Mo": {"Vzz_1e21_V_per_m2": -7.71, "asymmetry": 0.0, "isotope": "95Mo", "quadrupole_coupling_size_MHz": 4.1, "highest_NQR_line_MHz": 1.23}, "Se": {"Vzz_1e21_V_per_m2": -11.6, "asymmetry": 0.0}, "S1": {"Vzz_1e21_V_per_m2": -3.09, "asymmetry": 0.0, "Vzz_axis": "along c", "isotope": "33S", "quadrupole_coupling_size_MHz": 5.18, "highest_NQR_line_MHz": 2.59}, "S2": {"Vzz_1e21_V_per_m2": -3.35, "asymmetry": 0.0, "Vzz_axis": "along c", "isotope": "33S", "quadrupole_coupling_size_MHz": 5.61, "highest_NQR_line_MHz": 2.81}, "S3": {"Vzz_1e21_V_per_m2": -5.16, "asymmetry": 0.0, "Vzz_axis": "along c", "isotope": "33S", "quadrupole_coupling_size_MHz": 8.66, "highest_NQR_line_MHz": 4.33}, "S4": {"Vzz_1e21_V_per_m2": -3.22, "asymmetry": 0.0, "Vzz_axis": "along c", "isotope": "33S", "quadrupole_coupling_size_MHz": 5.4, "highest_NQR_line_MHz": 2.7}, "S5": {"Vzz_1e21_V_per_m2": -3.09, "asymmetry": 0.0, "Vzz_axis": "along c", "isotope": "33S", "quadrupole_coupling_size_MHz": 5.18, "highest_NQR_line_MHz": 2.59}, "S6": {"Vzz_1e21_V_per_m2": -3.21, "asymmetry": 0.0, "Vzz_axis": "along c", "isotope": "33S", "quadrupole_coupling_size_MHz": 5.39, "highest_NQR_line_MHz": 2.7}, "S7": {"Vzz_1e21_V_per_m2": -3.28, "asymmetry": 0.0, "Vzz_axis": "along c", "isotope": "33S", "quadrupole_coupling_size_MHz": 5.5, "highest_NQR_line_MHz": 2.75}}}, "structure": {"cell": {"a": 3.307, "c": 74.14}, "sites": [["Ta", "3a", 0, 0, 0], ["Ta", "3a", 0, 0, 0.2502], ["Ta", "3a", 0, 0, 0.5005], ["Mo", "3a", 0, 0, 0.7482], ["Se", "3a", 0, 0, 0.4373], ["S", "3a", 0, 0, 0.146], ["S", "3a", 0, 0, 0.1881], ["S", "3a", 0, 0, 0.3947], ["S", "3a", 0, 0, 0.6456], ["S", "3a", 0, 0, 0.6877], ["S", "3a", 0, 0, 0.8958], ["S", "3a", 0, 0, 0.9379]], "relaxed_in": "r²SCAN+rVV10", "starting_structure": "a calculated one, made by putting other elements into a structure from the Materials Project or the Crystallography Open Database and relaxing it with the learned potential PET-OMat"}, "ground_state": {"method": "r²SCAN+rVV10", "program": "dft", "energy_above_hull_meV_per_atom": 6, "magnetic_order": "ferromagnetic", "kind_of_order_is_decided_in_this_method": false}, "notes_on_the_results": {"notes": ["By Löwdin's projections, S2's p orbital along the axis of Vzz holds 1.55 electrons, and the two across it 1.45 each on average; S3's p orbital along the axis of Vzz holds 1.54 electrons, and the two across it 1.40 each on average; S7's p orbital along the axis of Vzz holds 1.55 electrons, and the two across it 1.45 each on average. These counts move charge from anions to cations, so they compare only between sites with like neighbours, and to about 0.03 electron. In our tests an imbalance of under 0.2 electron followed the gradient poorly.", "At Ta1, Ta2, Ta3, Mo and Se, a coarser mesh of k-points may change the gradient by up to a quarter, or by 0.04 × 10²¹ V/m² where it is small.", "The remaining notes are on the crystal's structure and ground state.", "The crystal's relaxation moved far from the starting structure.", "The magnetic order is undecided, since the lowest states are too close to rank with confidence. DFT often gives a metal weak moments that the real one lacks, so this one's may not be real."]}, "run_times": {"this_property": ["r²SCAN+rVV10 single point with electric field gradients, 2 runs (12 atoms, spin-polarised): 2.1 min (484 k-points) and 3.7 min (800 k-points) on 16 vCPUs (AMD EPYC).", "r²SCAN+rVV10 single point (12 atoms, 512 k-points, spin-polarised): 7.6 min on 16 vCPUs (AMD EPYC).", "Together these used 3.6 vCPU-hours."]}}